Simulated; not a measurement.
{"formula": "CsBaVSe4", "space_group": "P2_1/m", "property": "spin–orbit splittings at the band edges", "method": {"name": "r²SCAN with spin–orbit coupling", "program": "dft", "known_error": "In our tests on 11 semiconductors with no atom heavier than tellurium, r²SCAN's split-off energies were typically 5% under the measured ones (in Carrier and Wei, arXiv:cond-mat/0403409), while its gaps are usually too narrow, and its spin splittings have had only one test against measurement (Sakano et al., arXiv:1205.3005)."}, "notes": ["The bands, and so the gap, were made self-consistent with spin–orbit coupling, with no atom moved.", "The crystal has an inversion, which with time reversal keeps every level twofold, so no band's spins are split.", "Coordinates of k are in the reciprocal axes of the conventional cell.", "The remaining notes are on the crystal's structure and ground state.", "The gap in r²SCAN+rVV10 is typically 20 to 30% too narrow, by our tests."], "values": {"r²SCAN_gap_without_the_coupling_eV": 1.29, "r²SCAN_gap_with_the_coupling_eV": 1.28, "valence_top_at": "zone-boundary point k = (0.5, 0, −0.5)", "conduction_bottom_at": "near k = (0.08, 0, −0.17)", "valence_spin_splitting_meV": 0, "valence_spin_splitting_coefficient_α_eV_Å": 0, "conduction_spin_splitting_meV": 0, "conduction_spin_splitting_coefficient_α_eV_Å": 0}, "structure": {"cell": {"a": 6.762, "b": 7.099, "c": 10.138, "beta": 110.4}, "sites": [["Cs", "2e", 0.1617, 0.25, 0.407], ["Ba", "2e", 0.2834, 0.25, 0.9735], ["V", "2e", 0.6647, 0.25, 0.7926], ["Se", "2e", 0.838, 0.25, 0.0325], ["Se", "2e", 0.89, 0.25, 0.6731], ["Se", "4f", 0.452, 0.5054, 0.737]], "relaxed_in": "r²SCAN+rVV10", "starting_structure": "a calculated one from the Alexandria database"}, "ground_state": {"method": "r²SCAN+rVV10", "program": "dft", "energy_above_hull_meV_per_atom": 0, "magnetic_order": "none"}, "notes_on_the_results": {"notes": ["Without the coupling, neither edge is a threefold level that lies clear of the other bands, so no split-off energy is given."]}, "run_times": {"this_property": ["r²SCAN single point (14 atoms, 24 k-points): 21 s on 4 vCPUs (Intel Xeon).", "r²SCAN single point (14 atoms, 90 k-points): 17 s on 16 vCPUs (Intel Xeon).", "r²SCAN single point with band energies, 3 runs (14 atoms, 24 k-points): from 7 s (bands at 40 k-points) to 24 s (bands at 76 k-points) on 16 vCPUs, summing to 48 s.", "r²SCAN single point with band energies (14 atoms, 24 k-points, bands at 20 k-points): 29 s on 4 vCPUs (Intel Xeon).", "r²SCAN+SOC single point with band energies (14 atoms, 24 k-points, with a search for the band edges over many further k-points): 33 s on 16 vCPUs (Intel Xeon).", "Together these used 29 vCPU-minutes."]}}